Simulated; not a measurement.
{"formula": "FeAsP", "space_group": "Pmn2_1", "property": "phonon spectrum", "method": {"name": "harmonic phonons by finite displacements in r²SCAN", "program": "The DFT code for the forces and phonopy 4.13 for the interpolation, with our own scripts for the force constants and sums", "known_error": "In our tests of r²SCAN on insulators without moments, the highest optical frequency at Γ, without any longitudinal shift, was typically 1.3% from the measured one (91 crystals) and the entropy at 298 K 1.2% (62), with nine in ten within about 6 and 4%, but one soft polar mode was 30% too low."}, "notes": ["The force constants are from frozen waves at 9 distinct wavevectors, on a superlattice that is at least 11 Å across.", "The LO–TO splitting is from Born charges and ε∞ found by perturbation theory with r²SCAN.", "The optical frequencies at Γ are without the shift of the longitudinal modes.", "The sums over the modes are given whether or not the crystal survives to each temperature, and leave out anharmonicity and thermal expansion.", "An instability between the calculated wavevectors could be missed, as could a weak one to a uniform strain.", "The Debye temperature is that of a Debye spectrum with the same mean frequency, and can lie far from the usual one, which rests on the sound waves.", "The dispersion's lines are in the reciprocal axes of the conventional cell, and run from Γ up to the wave that doubles the primitive cell. A point with * is interpolated, which is least sure for the lowest branches, and can make a real mode imaginary. At ζ = 0 the longitudinal modes have their shift for that direction.", "Wavevectors q are in the reciprocal axes of the conventional cell.", "The remaining notes are on the crystal's structure and ground state.", "r²SCAN puts the magnetic metals Cr, Fe and Co too low in energy beside many of their compounds, so one that has been made can seem unstable, most of all where that element is among its competing phases."], "values": {"has_imaginary_modes": false, "highest_frequency_cm-1": 486, "optical_frequencies_at_gamma_cm-1": [141, 190, 195, 229, 235, 266, 269, 292, 304, 307, 310, 367, 410, 419, 445], "highest_longitudinal_frequency_at_gamma_cm-1": 486, "frequencies_at_zone_boundary_cm-1": {"q = (0, 0, 1/2)": [104, 104, 136, 136, 198, 198, 199, 199, 251, 251, 293, 293, 323, 323, 403, 403, 444, 444], "q = (0, 1/2, 0)": [126, 143, 148, 163, 167, 202, 209, 235, 238, 240, 260, 303, 317, 334, 390, 411, 426, 483], "q = (1/2, 1/2, 0)": [131, 131, 190, 190, 233, 233, 283, 283, 300, 300, 343, 343, 362, 362, 366, 366, 415, 415], "q = (0, 1/2, 1/2)": [134, 134, 170, 170, 184, 184, 197, 197, 278, 278, 289, 289, 295, 295, 412, 412, 441, 441], "q = (1/2, 0, 0)": [153, 153, 227, 227, 228, 228, 274, 274, 301, 301, 328, 328, 361, 361, 370, 370, 419, 419], "q = (1/2, 1/2, 1/2)": [171, 171, 184, 184, 223, 223, 280, 280, 291, 291, 330, 330, 368, 368, 383, 383, 415, 415], "q = (1/2, 0, 1/2)": [171, 171, 221, 221, 236, 236, 271, 271, 296, 296, 334, 334, 354, 354, 379, 379, 416, 416]}, "dispersion_cm-1": {"(ζ, 0, 0)": {"ζ = 0": [0, 0, 0, 141, 195, 202, 229, 235, 266, 269, 292, 307, 310, 367, 410, 418, 419, 445], "ζ = 1/8*": [59, 74, 100, 164, 201, 221, 224, 252, 273, 281, 298, 305, 306, 367, 406, 411, 422, 440], "ζ = 1/4*": [105, 134, 177, 199, 216, 216, 255, 275, 283, 289, 302, 310, 327, 366, 394, 399, 422, 428], "ζ = 3/8*": [134, 161, 217, 217, 220, 228, 274, 278, 293, 298, 306, 332, 343, 366, 380, 383, 419, 421], "ζ = 1/2": [153, 153, 227, 227, 228, 228, 274, 274, 301, 301, 328, 328, 361, 361, 370, 370, 419, 419]}, "(0, ζ, 0)": {"ζ = 0": [0, 0, 0, 141, 190, 195, 232, 235, 266, 269, 292, 304, 307, 336, 367, 414, 419, 486], "ζ = 1/8*": [40, 44, 62, 141, 188, 196, 227, 235, 264, 265, 288, 304, 310, 335, 371, 414, 420, 485], "ζ = 1/4*": [78, 85, 120, 142, 184, 197, 214, 236, 251, 263, 279, 304, 311, 334, 379, 413, 423, 484], "ζ = 3/8*": [110, 122, 143, 165, 174, 195, 202, 238, 240, 260, 261, 303, 314, 334, 386, 412, 425, 483], "ζ = 1/2": [126, 143, 148, 163, 167, 202, 209, 235, 238, 240, 260, 303, 317, 334, 390, 411, 426, 483]}, "(0, 0, ζ)": {"ζ = 0": [0, 0, 0, 141, 190, 198, 229, 235, 266, 282, 292, 304, 307, 310, 375, 410, 445, 448], "ζ = 1/8*": [27, 39, 57, 139, 190, 194, 228, 229, 270, 276, 287, 303, 310, 313, 379, 409, 446, 447], "ζ = 1/4*": [55, 76, 110, 133, 183, 191, 217, 225, 266, 274, 278, 301, 316, 318, 389, 408, 446, 446], "ζ = 3/8*": [80, 109, 122, 148, 173, 193, 206, 218, 256, 258, 286, 298, 320, 322, 398, 406, 444, 446], "ζ = 1/2": [104, 104, 136, 136, 198, 198, 199, 199, 251, 251, 293, 293, 323, 323, 403, 403, 444, 444]}}, "density_of_states": {"bin_width_cm-1": 25, "percent_of_modes": [0, 0, 0, 1, 2, 5, 7, 7, 11, 6, 7, 11, 10, 5, 7, 8, 9, 3, 1, 0]}, "mean_frequency_cm-1": 281, "mean_frequency_by_element_cm-1": {"Fe": 289, "As": 212, "P": 343}, "debye_temperature_of_the_mean_frequency_K": 540, "widest_gap_cm-1": 0, "zero_point_energy_meV_per_atom": 52.3, "vibrational_free_energy_meV_per_atom": {"50 K": 52, "100 K": 51, "200 K": 42, "298 K": 25, "600 K": -68, "1000 K": -249}, "vibrational_entropy_J_per_K_mol_atoms": {"50 K": 0.6, "100 K": 3.8, "200 K": 13.1, "298 K": 20.9, "600 K": 36.9, "1000 K": 49.3}, "isochoric_heat_capacity_J_per_K_mol_atoms": {"50 K": 1.9, "100 K": 8.6, "200 K": 17.8, "298 K": 21.2, "600 K": 23.9, "1000 K": 24.6}, "isochoric_specific_heat_at_298_K_J_per_g_K": 0.393, "mean_on_site_force_constant_N_per_m": {"Fe": 294, "As": 219, "P": 228}, "rms_displacement_along_one_axis_at_298_K_Å": {"Fe": 0.05, "As": 0.056, "P": 0.058}, "rms_displacement_along_one_axis_at_0_K_Å": {"Fe": 0.034, "As": 0.034, "P": 0.042}, "rms_displacement_by_axis_at_298_K_Å": {"Fe": {"a": 0.05, "b": 0.051, "c": 0.05}, "As": {"a": 0.06, "b": 0.054, "c": 0.056}, "P": {"a": 0.063, "b": 0.055, "c": 0.057}}}, "structure": {"cell": {"a": 2.797, "b": 5.095, "c": 5.797}, "sites": [["Fe", "2a", 0, 0.2327, 0], ["As", "2a", 0, 0.4207, 0.3725], ["P", "2a", 0, 0.0697, 0.6404]], "relaxed_in": "r²SCAN", "starting_structure": "a calculated one from the Alexandria database"}, "ground_state": {"method": "r²SCAN", "program": "dft", "energy_above_hull_meV_per_atom": 31, "magnetic_order": "none"}, "notes_on_the_results": {"notes": ["The zone's boundary is listed only where a wave doubles the cell. The softest mode there has 69% of its kinetic energy on As, 20% on Fe and 11% on P, and moves the atoms mostly along a. As moves furthest.", "The spectrum has no gap wider than 6 cm⁻¹.", "The remaining notes are on the crystal's structure and ground state.", "At its size, the gap in r²SCAN is typically 20 to 40% too narrow, by our tests, and can be under half the real one."]}, "run_times": {"this_property": ["r²SCAN single point (6 atoms, 720 k-points): 41 s on 4 vCPUs (Intel Xeon).", "r²SCAN single point, 71 runs: from 10 s (6 atoms, 720 k-points) to 2.0 min (24 atoms, 180 k-points) on 16 vCPUs, summing to 55 min.", "r²SCAN DFPT permittivity and Born charges with their ground state (6 atoms, 480 k-points, further k-points of its own for the field's response): 39 s on 16 vCPUs (Intel Xeon).", "phonopy, phonon spectrum and thermal properties from given force constants (6 atoms): 2 s on 4 vCPUs (AMD EPYC).", "phonopy, phonon density of states from given force constants (6 atoms): 2 s on 4 vCPUs (AMD EPYC).", "phonopy, phonon dispersion from given force constants (6 atoms): 2 s on 4 vCPUs (AMD EPYC).", "Together these used 15 vCPU-hours."]}}